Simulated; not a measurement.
{"step": "CH3C* → CH3* + C*", "face": "NiAl(110)", "about": "Part of a network of reactions for the thermal atomic layer deposition of NiAl on itself. The slab was cut from the crystal at rev-vdW-DF2's lattice (a = 2.881 Å), and is 6.2 Å thick, with its lowest 50% of atoms held and Al and Ni outermost. In rev-vdW-DF2 it had the lowest surface energy of 8 endings of 5 low-index faces that aren't polar, each in its smallest cell, at chemical potentials midway between those of the film's equilibria with its two neighbouring solids. In rev-vdW-DF2's tests of this slab with Cl, CO and an adatom, a finer k-mesh than the energies' moved an energy of adsorption by up to 0.02 eV (1.2%), a wider cell (where the site was the same) by 0.01 eV (1.1%), and more held layers by 0.04 eV (2.9%), where the percentages are of those energies' mean size.", "method": "Plane-wave PAW DFT in our DFT code. rev-vdW-DF2 made the structures and vibrations, from starts that learned potentials proposed, and r²SCAN+rVV10, optB88-vdW and RPBE are single points on those structures. optB88-vdW is close kin to rev-vdW-DF2, so their agreement shows little, and RPBE has no dispersion, so it binds large fragments too weakly. A star marks what is adsorbed. Each fragment is alone in its cell on a clean face, where a film that grows is crowded and rough. Energies are electronic, with no zero-point energy unless they say so. The slab is Al32Ni32, with its lowest 32 atoms held, in a cell of 0.94 nm² by 22.5 Å, with a dipole correction. Its k-mesh is 2×2 shifted for structures and 3×3 for energies, which are extrapolated from a Gaussian smearing of 0.2 eV. Each energy had a search for lower electronic states. rev-vdW-DF2's also tested for a magnet, and the other methods have spin only where it found one. Wavenumbers are with the slab held still, so by the reduced mass the stretch of a bond to one of its atoms is too low, by up to about half where that atom is much the lighter. Reactants and products are each at their lowest found, and apart, from runs that aren't among those timed here. Atoms count as bonded within 1.22 times the sum of their covalent radii plus 0.1 Å, and hollows of different stacking aren't told apart.", "search": "The learned potential PET-MAD began 18 scans and 40 guesses with the bonds half made, and refined the lowest, which it also tried at 24 other places. Another learned potential climbed from 32 copies of the lowest tops. DFT tried 2 of the lowest paths, and a lower one may exist. Moves between sites and conformers are taken to be faster than the step. One calculator jumped between all these structures, which is the likely cause of any warning on its trajectory's energy.", "known_errors": ["Against 15 barriers of small molecules on Ru, Rh, Ir and NiAl, derived from measurements (three are those of functionals that match molecular beams, one of them RPBE), the mean absolute error was 0.41 eV (46% of the mean size) in rev-vdW-DF2, 0.50 (55%) in r²SCAN+rVV10, 0.35 (39%) in optB88-vdW and 0.16 (18%) in RPBE. On average rev-vdW-DF2 put the 7 from the gas 0.56 eV (77%) too low, the 5 splittings on the surface 0.29 eV (31%) too low and the 3 recombinations 0.28 eV (22%) too high. In rev-vdW-DF2, 29 differences between them of over 0.2 eV (0.87 on average) were 58% off, and 86% had the right sign. So rev-vdW-DF2 missed our pass mark (0.2 eV and 25%, with differences under 50% off and 85% right in sign). RPBE met it. Trends between faces are barely tested. No measured case had a halogen, a precursor or a large ligand, or was on Mo or a silicide.", "A random 162 steps were searched again on PET-MAD alone, about three times as hard and from another seed. In rev-vdW-DF2 its top was over 0.1 eV lower (about 14% of a typical barrier) in 24, and that much higher in 11. Only 10 of the lower ones were converged saddles that lead to the products, and those were at most 0.5 eV lower.", "As a test of the program alone, VASP made r²SCAN+rVV10 single points on the same structures for 1099 steps of smaller fragments without spin. Its barriers differed from our DFT code's by a mean 0.004 eV (0.6% of their mean size), and by at most 0.03."], "outcome": "The top is a saddle that was converged on DFT's forces, with a negative curvature along its mode. DFT relaxations from its two sides gave the structures before and after it. Those could stop at 0.05 eV/Å, so either may be a shelf and no true minimum.", "top_above_the_reactants_eV": {"rev-vdW-DF2": 1.44, "r²SCAN+rVV10": 1.4, "optB88-vdW": 1.45, "RPBE": 1.55, "range": "0.15 eV, 10% of their mean size (0.05 eV without RPBE)"}, "reaction_energy_eV": {"rev-vdW-DF2": 0.69, "r²SCAN+rVV10": 0.48, "optB88-vdW": 0.73, "RPBE": 0.91, "range": "0.43 eV, 61% of their mean size (0.25 eV without RPBE)", "signs": "agree"}, "rates": {"about": "By transition-state theory, at kT/h over the highest in free energy of the top and the two sides, with no tunnelling, diffusion or count of equivalent paths. Where two fragments meet, a constant is per site, and is to be multiplied by both coverages. The adsorbate's atoms vibrate harmonically on a rigid slab, with imaginary modes and those under 50 cm⁻¹ raised to that, which understates the entropy of what is loosely bound.", "°C": [200, 300, 400], "forward": {"rev-vdW-DF2_zero_point_change_to_the_top_eV": -0.07, "rev-vdW-DF2_prefactor_over_the_top_at_300_°C_per_s": "8.7e+12", "log10_rate_constant_per_s": {"rev-vdW-DF2": [-1.8, 0.8, 2.7], "r²SCAN+rVV10": [-1.4, 1.2, 3.0], "optB88-vdW": [-1.9, 0.7, 2.6], "RPBE": [-3.0, -0.2, 1.8], "range": [1.6, 1.4, 1.2], "range_without_RPBE": [0.5, 0.5, 0.4]}}, "backward": {"rev-vdW-DF2_zero_point_change_to_the_top_eV": 0.01, "rev-vdW-DF2_prefactor_over_the_top_at_300_°C_per_s": "3.5e+13", "log10_rate_constant_per_s": {"rev-vdW-DF2": [5.3, 6.8, 7.9], "r²SCAN+rVV10": [3.5, 5.3, 6.6], "optB88-vdW": [5.7, 7.1, 8.1], "RPBE": [6.5, 7.8, 8.7], "range": [3.0, 2.5, 2.1], "range_without_RPBE": [2.2, 1.8, 1.5]}}}, "in_rev-vdW-DF2": {"apart": {"CH3C*": "C to 2 Al and 2 Ni", "CH3*": "C to 1 Al and 2 Ni", "C*": "C to 3 Al and 2 Ni"}, "along_the_path": {"before": {"eV_against_the_top_on_the_structures_mesh": -1.48, "parting_C1–C2_Å": 1.54, "bonded": "C to 2 Al and 2 Ni"}, "top": {"eV_against_the_top_on_the_structures_mesh": 0.0, "parting_C1–C2_Å": 2.15, "bonded": "C to 3 Al and 2 Ni; C to 1 Ni"}, "after": {"eV_against_the_top_on_the_structures_mesh": -0.64, "parting_C1–C2_Å": 3.41, "bonded": "C to 3 Al and 2 Ni; C to 1 Al and 2 Ni"}}, "at_the_top": {"bonds_to_the_slab_Å": {"C1–Ni(s)": [1.79, 1.84], "C1–Al(s)": [2.08, 2.08, 2.49], "C2–Ni(s)": [2.16]}, "own_bonds_Å": {"C2–H3": 1.09, "C2–H4": 1.1, "C2–H5": 1.09}, "bader_charge_e": -1.67, "bader_charges_e": {"C1": -1.6, "C2": -0.16, "H3": 0.02, "H4": 0.04, "H5": 0.03}, "work_function_eV": {"clean": 4.89, "with_it": 4.61}, "d_band_centre_of_the_bonded_atoms_when_clean_eV": -1.53, "largest_move_of_a_slab_atom_Å": 0.47, "wavenumbers_cm-1": "377i 54i 124 230 326 457 644 750 785 1125 1381 1392 2955 3052 3087", "structure_Å": "C1 0.00 0.00 0.49; C2 -0.75 -0.99 2.24; H3 -1.34 -0.15 2.62; H4 -1.25 -1.94 2.46; H5 0.26 -0.99 2.67; Al(s) 0.00 0.01 -2.00; Al(s) -1.62 1.21 -0.01; Al(s) 1.68 -1.13 -0.01; Ni(s) 1.02 1.45 0.01; Ni(s) -1.02 -1.44 0.15"}}, "run_times": ["a search for a fragment's poses with the learned potential PET-MAD (69 atoms): 142 s on 16 vCPUs (AMD EPYC).", "a search for a step's saddles with the learned potential PET-MAD (69 atoms): 541 s on 16 vCPUs (AMD EPYC).", "rev-vdW-DF2 search for a saddle and its ends in our DFT code, with the learned potential PET-MAD choosing the steps (69 atoms): 304 s on 16 vCPUs (AMD EPYC).", "rev-vdW-DF2 relaxation of a slab in our DFT code (64 atoms): 23 s on 16 vCPUs (AMD EPYC).", "rev-vdW-DF2 single point on a slab in our DFT code, with a search for lower electronic states, 3 runs (64 to 69 atoms): 11 to 148 s each on 16 vCPUs (AMD EPYC).", "r²SCAN+rVV10 single point on a slab in our DFT code, with a search for lower electronic states, 2 runs (64 to 69 atoms): 71 to 76 s each on 16 vCPUs (AMD EPYC).", "optB88-vdW single point on a slab in our DFT code, with a search for lower electronic states, 2 runs (64 to 69 atoms): 18 to 22 s each on 16 vCPUs (AMD EPYC).", "RPBE single point on a slab in our DFT code, with a search for lower electronic states, 2 runs (64 to 69 atoms): 17 to 22 s each on 16 vCPUs (AMD EPYC).", "searches for saddles and their ends with a learned potential, and not DFT (69 atoms): 61 s on one shared H100.", "rev-vdW-DF2 force constants of an adsorbate by finite differences in our DFT code (69 atoms): 246 s on 16 vCPUs (AMD EPYC)."]}